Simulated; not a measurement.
{"material": "amorphous C₅₈Si₃₆H₆ at 2.728 g/cm³", "family": "covalent amorphous films", "design": {"base": "C", "second": "H", "second_percent": 6, "third": "Si", "third_percent": 36, "fourth": null, "fourth_percent": 0, "packing": 103}, "nominal_atomic_percent": {"C": 58.0, "H": 6.0, "Si": 36.0}, "method": "One cell of this glass, which learned potentials quenched from the melt and DFT then relaxed. One cell's values scatter about the glass's. Springs hindered gas molecules from forming while it was hot, and where there is Si they also hinder any O from bonding to C or H. The density is an input. So fast a quench leaves far more dangling bonds than a real film has, and the composition may really crystallise or unmix. VASP then calculated the cells in r²SCAN+rVV10 at one k-point, without spin. A cell counts as relaxed if no force is over 0.15 eV/Å. A learned potential proposes how the ions follow a strain or a field, and directions in which it slides are pinned. That can leave one cell's modulus a fifth too high. The moduli are Voigt's averages, an upper bound. Neighbours are counted within 0.4 Å of the sum of their covalent radii but not across four-membered rings, and their means are over the atoms other than hydrogen. The mean bond length averages each kind of bond's median, and leaves out bonds to hydrogen. The formation energy is from the elements' crystals and molecules, whose runs had their own cutoff and k-meshes, with no correction. The electrons' responses are plain r²SCAN's. The spectrum is of independent electrons on a finer mesh, with the empty bands raised by HSE06's shift. The index is at 633 nm, from ε∞ in a finite field, with that spectrum's dispersion. A defect's absorption can pull a cell's index below √ε∞.", "check_against_measurements": {"summary": "Against measurements on deposited films, at their measured densities, this method's mean error, and its root-mean-square error in a change, were: Young's modulus 15% high and 31% (9 cases, and 4 with no value); index 31% high and 76% (10 cases, and 7 with no value); dielectric constant κ 4% low and 23% (13 cases, and 1 with no value). Over amorphous materials of all sorts, they were 1% high and 2% for 50 bond lengths, and 1% high and 13% for 53 coordination numbers. The index did no better than predicting no change. No formation energy or thermal conductivity was compared.", "properties": {"Young's modulus": {"bar": "missed, with an error in a change of 31%, against a bar of 22% and 143% for predicting no change", "least_change_taken_as_resolved": "37%"}, "dielectric constant κ": {"bar": "missed, with an error in a change of 23%, against a bar of 15% and 40% for predicting no change", "least_change_taken_as_resolved": "27%"}, "mean bond length": {"bar": "missed, with an error in a change of 2.7% among films, against a bar of 2% and 22% for predicting no change", "least_change_taken_as_resolved": "4%"}, "mean coordination number": {"bar": "missed, with an error in a change of 13% (15% among films), against a bar of 10% and 69% for predicting no change", "least_change_taken_as_resolved": "17%"}}, "failed": {"refractive index": "an error in a change of 76%, against a bar of 3.5% and 18% for predicting no change"}}, "atoms_in_the_cell": {"C": 59, "H": 6, "Si": 37}, "density_g_per_cm3": 2.728, "youngs_modulus_gpa": 220.397, "mean_coordination": 3.812, "mean_bond_length_angstrom": 1.819, "formation_energy_ev_per_atom": 0.327, "pressure_gpa": 2.052, "bulk_modulus_gpa": 156.121, "shear_modulus_gpa": 87.133, "failures": [], "structure_from_the_learned_potential": {"cubic_cell_side_angstrom": 10.22, "positions_angstrom": {"C": [[5.312, 6.935, 8.658], [2.94, 3.256, 4.231], [1.289, 2.867, 7.775], [7.768, 6.235, 4.428], [7.16, 0.514, 9.326], [4.714, 8.597, 3.981], [5.524, 4.557, 4.552], [1.581, 7.912, 5.64], [4.659, 2.242, 1.924], [9.228, 2.71, 9.42], [6.042, 2.73, 1.933], [6.892, 7.88, 10.17], [6.549, 9.679, 6.509], [4.404, 0.379, 8.711], [8.394, 0.515, 4.63], [1.322, 4.483, 0.225], [5.861, 7.193, 6.289], [10.047, 0.323, 7.666], [3.517, 4.694, 1.426], [2.78, 4.877, 0.237], [5.762, 1.824, 4.569], [6.994, 6.265, 3.134], [7.623, 2.272, 6.931], [1.116, 9.536, 2.479], [9.103, 7.672, 7.377], [2.05, 8.212, 10.056], [8.167, 7.67, 4.656], [3.437, 5.546, 9.41], [4.741, 5.328, 1.653], [8.517, 3.189, 6.146], [4.721, 6.122, 9.638], [1.345, 6.474, 8.244], [4.042, 1.699, 0.698], [0.274, 5.04, 5.655], [6.241, 1.465, 10.019], [6.769, 9.767, 2.121], [6.772, 2.307, 0.811], [9.716, 2.183, 2.054], [1.575, 7.972, 8.613], [1.498, 1.37, 0.068], [6.659, 6.789, 0.808], [4.024, 7.224, 3.833], [4.396, 9.616, 2.892], [4.172, 2.838, 6.898], [6.165, 7.995, 9.0], [8.346, 3.397, 4.559], [5.402, 9.469, 1.791], [4.802, 1.242, 9.805], [9.999, 5.169, 2.692], [5.399, 6.064, 0.651], [9.583, 9.415, 0.206], [4.921, 6.807, 7.333], [7.537, 6.626, 1.939], [2.765, 5.744, 8.086], [3.598, 6.472, 7.05], [3.082, 0.207, 8.0], [0.517, 1.909, 5.064], [9.289, 8.036, 3.706], [2.672, 1.456, 1.001]], "H": [[2.509, 9.202, 10.138], [3.282, 7.283, 3.025], [5.08, 9.289, 0.774], [5.007, 2.851, 7.591], [5.781, 8.38, 3.828], [2.817, 7.51, 0.159]], "Si": [[1.495, 1.045, 8.349], [2.968, 3.202, 2.413], [0.221, 0.605, 1.2], [9.317, 1.984, 3.864], [5.211, 5.848, 3.322], [9.216, 5.021, 4.293], [7.396, 4.177, 7.322], [7.897, 9.282, 3.608], [4.939, 8.983, 5.817], [3.677, 1.0, 6.416], [0.6, 8.296, 1.075], [10.0, 0.303, 5.7], [6.017, 9.72, 8.26], [7.59, 8.09, 6.427], [0.148, 3.274, 6.331], [2.954, 6.708, 5.272], [0.234, 5.779, 9.624], [8.538, 1.398, 8.336], [0.791, 3.009, 9.514], [6.971, 1.04, 5.72], [7.76, 9.463, 0.427], [6.513, 5.604, 5.685], [6.641, 3.292, 3.742], [8.499, 2.859, 0.838], [0.718, 3.861, 1.963], [2.679, 0.249, 2.623], [0.315, 6.709, 6.655], [2.688, 3.934, 7.227], [2.69, 8.648, 7.169], [2.054, 4.667, 5.106], [8.499, 4.517, 9.373], [9.989, 8.844, 8.482], [5.462, 0.914, 3.035], [4.534, 3.174, 5.136], [0.599, 8.877, 4.291], [9.45, 6.794, 2.178], [2.252, 1.558, 4.587]]}}, "structure_relaxed_by_dft": {"cubic_cell_side_angstrom": 10.22, "positions_angstrom": {"C": [[5.361, 6.907, 8.647], [2.914, 3.24, 4.217], [1.308, 2.871, 7.789], [7.771, 6.234, 4.445], [7.162, 0.504, 9.327], [4.728, 8.633, 3.959], [5.509, 4.556, 4.571], [1.597, 7.937, 5.648], [4.648, 2.256, 1.903], [9.21, 2.728, 9.41], [6.022, 2.721, 1.925], [6.914, 7.873, 10.179], [6.566, 9.675, 6.497], [4.401, 0.33, 8.714], [8.395, 0.522, 4.625], [1.311, 4.532, 0.233], [5.845, 7.202, 6.288], [10.027, 0.314, 7.663], [3.532, 4.68, 1.402], [2.794, 4.889, 0.222], [5.751, 1.812, 4.563], [6.995, 6.258, 3.152], [7.614, 2.268, 6.933], [1.098, 9.558, 2.489], [9.099, 7.641, 7.395], [2.039, 8.186, 10.091], [8.134, 7.695, 4.64], [3.458, 5.552, 9.389], [4.757, 5.301, 1.646], [8.5, 3.21, 6.153], [4.756, 6.099, 9.625], [1.346, 6.437, 8.237], [4.038, 1.68, 0.703], [0.29, 5.043, 5.681], [6.229, 1.447, 10.014], [6.8, 9.768, 2.102], [6.751, 2.306, 0.791], [9.701, 2.207, 2.058], [1.519, 7.943, 8.658], [1.486, 1.408, 0.073], [6.67, 6.792, 0.824], [4.026, 7.258, 3.801], [4.404, 9.659, 2.854], [4.178, 2.799, 6.89], [6.214, 7.967, 8.983], [8.345, 3.405, 4.561], [5.423, 9.463, 1.77], [4.794, 1.217, 9.785], [10.049, 5.206, 2.729], [5.416, 6.05, 0.653], [9.603, 9.427, 0.207], [4.938, 6.833, 7.324], [7.553, 6.604, 1.951], [2.779, 5.759, 8.066], [3.571, 6.599, 7.06], [3.027, 0.126, 8.001], [0.517, 1.921, 5.09], [9.313, 8.041, 3.695], [2.659, 1.472, 1.021]], "H": [[2.514, 9.177, 10.152], [3.294, 7.315, 2.976], [5.124, 9.26, 0.744], [5.048, 2.826, 7.547], [5.793, 8.404, 3.805], [2.809, 7.478, 0.181]], "Si": [[1.475, 1.035, 8.357], [2.95, 3.197, 2.385], [0.208, 0.632, 1.207], [9.319, 1.995, 3.875], [5.197, 5.842, 3.321], [9.234, 5.024, 4.32], [7.343, 4.137, 7.357], [7.916, 9.273, 3.607], [4.93, 9.07, 5.777], [3.683, 0.958, 6.464], [0.611, 8.321, 1.104], [9.98, 0.32, 5.717], [6.029, 9.703, 8.248], [7.604, 8.087, 6.417], [0.139, 3.29, 6.361], [2.958, 6.741, 5.245], [0.217, 5.709, 9.52], [8.541, 1.398, 8.336], [0.779, 3.025, 9.527], [6.976, 1.046, 5.712], [7.785, 9.467, 0.428], [6.511, 5.581, 5.707], [6.634, 3.295, 3.757], [8.471, 2.852, 0.827], [0.699, 3.872, 1.962], [2.682, 0.248, 2.621], [0.325, 6.704, 6.651], [2.717, 3.933, 7.232], [2.64, 8.59, 7.227], [2.072, 4.67, 5.102], [8.43, 4.526, 9.401], [9.971, 8.839, 8.491], [5.485, 0.935, 3.009], [4.518, 3.158, 5.123], [0.606, 8.898, 4.309], [9.438, 6.808, 2.216], [2.245, 1.547, 4.61]]}}, "run_times": ["melt and quenches on learned NEPs in LAMMPS, and an anneal on PET-MAD-S 1.6, 6 runs (102 to 103 atoms): 4,833 to 6,690 s each on 4 vCPUs (AMD EPYC).", "r²SCAN+rVV10 relaxation in VASP, 5 runs (102 to 103 atoms): 239 to 985 s each on 16 vCPUs (AMD EPYC, Intel Xeon).", "r²SCAN response to a field in VASP, with no result, 2 runs: 31 to 60 s each on 16 vCPUs (AMD EPYC, Intel Xeon).", "r²SCAN+rVV10 elastic constants in VASP, 5 runs (102 to 103 atoms): 583 to 847 s each on 16 vCPUs (AMD EPYC, Intel Xeon).", "HSE06 levels in VASP, 3 runs (102 to 103 atoms): 104 to 704 s each on 16 vCPUs (AMD EPYC).", "r²SCAN optical spectrum in VASP, 3 runs (102 to 103 atoms): 338 to 948 s each on 16 vCPUs (AMD EPYC).", "r²SCAN response to a field in VASP (103 atoms): 1,594 s on 16 vCPUs (AMD EPYC).", "r²SCAN+rVV10 force constants in VASP (103 atoms): 349 s on 16 vCPUs (Intel Xeon)."]}